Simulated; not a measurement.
{"formula": "Ba2YInSe5", "space_group": "Cmc2_1", "property": "relaxed structure and ground state", "method": {"name": "rev-vdW-DF2", "program": "VASP 6.6.1", "in_general": "The crystal is relaxed with density functional theory in VASP, a plane-wave PAW code, using rev-vdW-DF2, a nonlocal van der Waals functional, with spin. DFT starts from a learned potential's guess (PET-MAD or PET-OMat) where that lies near the starting structure, and from the starting structure too where the guess goes far. A few collinear magnetic orders are tried wherever a moment survives, and the relaxation keeps the starting symmetry unless such an order lowers it. All this is at 0 K, for perfectly ordered crystals, without zero-point energy, spin–orbit coupling or a Hubbard U. VASP gives the energies, forces and stresses, and our own optimiser moves the atoms and the cell, with the stress corrected for the finite cutoff."}, "structure": {"cell": {"a": 4.275, "b": 18.77, "c": 13.309}, "sites": [["Ba", "4a", 0, 0.1177, 0], ["Ba", "4a", 0, 0.1331, 0.3686], ["Y", "4a", 0, 0.2105, 0.6657], ["In", "4a", 0, 0.45, 0.2446], ["Se", "4a", 0, 0.0497, 0.6285], ["Se", "4a", 0, 0.2911, 0.0252], ["Se", "4a", 0, 0.3128, 0.3147], ["Se", "4a", 0, 0.3573, 0.6819], ["Se", "4a", 0, 0.4941, 0.919]], "relaxed_in": "rev-vdW-DF2", "starting_structure": "a measured one from the Crystallography Open Database", "before_relaxation": {"space_group": "Cmc2_1", "cell": {"a": 4.252, "b": 18.74, "c": 13.271}, "sites": [["Ba", "4a", 0, 0.1171, 0], ["Ba", "4a", 0, 0.1325, 0.3682], ["Y", "4a", 0, 0.211, 0.6635], ["In", "4a", 0, 0.4481, 0.2447], ["Se", "4a", 0, 0.0502, 0.6319], ["Se", "4a", 0, 0.291, 0.0235], ["Se", "4a", 0, 0.313, 0.3119], ["Se", "4a", 0, 0.357, 0.6816], ["Se", "4a", 0, 0.4951, 0.9156]]}}, "values": {"volume_Å3_per_atom": 29.66, "density_g_per_cm3": 5.43, "formation_energy_eV_per_atom": -1.696, "band_gap_eV": 1.01, "least_direct_gap_eV": 1.01, "magnetic_order": "none"}, "measured": ["Measured at 153 K: a = 4.252 Å, b = 18.740 Å and c = 13.271 Å (Yin et al., Inorganic Chemistry, 2012; COD 4329518). The relaxed volume is 1.0% larger. In the measured cell, the relaxed fractional coordinates put every atom within 0.06 Å of its measured place."], "notes_on_the_results": {"notes": ["Relaxed Ba₂YInSe₅: space group Cmc2_1, 18 atoms in the primitive cell, 29.66 Å³ per atom, 5.43 g/cm³", "Neighbours: Ba1 and Ba2 have 8 Se at 3.26 to 3.80 Å. Y has 6 Se at 2.76 to 3.06 Å [YSe₆ octahedron, uneven bonds, angles 83 to 98°]. In has 4 Se (1 at 2.55, 2 at 2.64 and 1 at 2.74 Å) [InSe₄, with angles of 94, 102, 108 and 122°]. Se1 has 2 In at 2.64 Å (108° apart), 1 Y at 3.06 Å and 2 Ba at 3.58 and 3.80 Å. Se2 has 2 Y at 2.84 Å (98° apart) and 3 Ba (1 at 3.27 and 2 at 3.31 Å). Se3 has 1 In at 2.74 Å, 2 Y at 2.95 Å and 3 Ba (1 at 3.45 and 2 at 3.51 Å). Se4 has 1 Y at 2.76 Å and 4 Ba (2 at 3.26 and 2 at 3.28 Å). Se5 has 1 In at 2.55 Å and 4 Ba (2 at 3.27 and 2 at 3.33 Å). The shortest Y–In distance is 3.84 Å.", "Formation energy: −1.696 eV per atom, from bcc Ba (space group Im-3m), hcp Y (space group P6_3/mmc), tetragonal In (space group I4/mmm) and trigonal Se (space group P3_121).", "Magnetism: no moments survive from a start with parallel spins.", "Band gap (rev-vdW-DF2): 1.01 eV, direct, at Γ."]}, "run_times": {"this_calculation": ["VASP, rev-vdW-DF2 single point, 2 runs (18 atoms): 2.4 min (10 k-points, spin-polarised, light settings) and 3.0 min (81 k-points) on 32 vCPUs.", "The learned potential PET-OMat, finite-difference Hessian to precondition DFT's relaxation (18 atoms): 10 s on 4 vCPUs (AMD EPYC).", "VASP, rev-vdW-DF2 relaxation (18 atoms, 10 k-points, 12 steps): 15 min on 32 vCPUs (AMD EPYC).", "VASP, rev-vdW-DF2 single point with band energies (18 atoms, 20 k-points, bands at 65 k-points): 5.1 min on 32 vCPUs (Intel Xeon).", "Together these used 14 vCPU-hours."]}}